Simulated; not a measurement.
{"material": "amorphous Si₀.₈B₀.₂O₁.₉ on 4H-SiC", "family": "amorphous insulators on GaN and silicon carbide", "design": {"channel": "4H-SiC", "host": "Si", "guest": "B", "share": 0.2, "nitrogen": 0}, "what": "one periodic stack of amorphous Si₀.₈B₀.₂O₁.₉ and 4H-SiC(0001), with two interfaces", "formula": "B8C120H24O88Si152", "method": "Quenched from the melt with the learned potential PET-MAD, and partly relaxed in r²SCAN with the channel's inner planes held. The barriers use this stack's line-up, HSE06 edges for the channel, and dielectric-dependent PBE0 edges for the vibrating glass. The channel is two mirrored halves, whose backs are capped with hydrogen and face each other across a gap.", "check_against_measurements": {"summary": "Barriers for holes were compared with 18 photoemission values from three groups, mostly of simple oxides on GaN. A change of insulator within one group's values was 0.63 eV off, against 1.03 eV for predicting no change, but among the metal oxides alone it was hardly better than predicting no change. Barriers for electrons failed the same check (1.6 eV off, no better than no change), and oxynitrides, the interface's own dipole and the other properties are unchecked.", "properties": {"barrier for holes": {"bar": "missed, with an error in a change of 0.63 eV, where 0.5 was allowed and predicting no change gives 1.03", "least_change_taken_as_resolved": "0.65 eV"}}, "failed": {"barrier for electrons": "an error in a change of 1.63 eV, against a bar of 0.50 and 1.60 for predicting no change"}}, "known_limit": "Against 12 measured cases on GaN and SiC, ten of this method's conduction edges were within about 0.8 eV, as often high as low. MgO's was about 3 eV too low, and that of an oxide of Al and Ti 1.5 eV too high. So a change in the barrier for electrons between insulators was no better than predicting none.", "caveats": ["By our own rule, a cell is partly crystallised if its cations' strongest Bragg peak is over half a perfect crystal's. Glassy ones have 0.15 to 0.4 of it, and some lie between.", "The hybrid's gaps of these glasses can miss those of real films by about 2 eV either way. Silica's is 9.9 eV against a measured 8.9 (Afanas'ev and Stesmans, 2000), and MgO's barriers on GaN are 2.3 eV for holes and 0.1 for electrons, against a measured 1.2 and 2.8 (Supardan and colleagues, 2019)."], "against_photoemission": "This very pair wasn't compared. In the check's SiO₂ on 4H-SiC, the insulator's conduction edge over the channel's valence edge is 0.13 eV above one group's measured value, and the barrier for holes is 0.88 eV above one group's measured value. This design may miss by another amount.", "quench_ps": 13.8, "partly_crystallised": false, "strongest_bragg_peak_of_the_cations": 0.18, "barriers_ev": {"electrons": 4.197, "holes": 2.784}, "r2scan_gap_at_one_k_point_ev": 0.091, "largest_force_left_ev_angstrom": 0.133, "structure_from_learned_potential": {"lattice_angstrom": [[9.228, 5.328, 0.0], [-9.228, 5.328, 0.0], [0.0, 0.0, 46.629]], "sites_fractional": [["Si", 0.9974, 0.5043, 0.5857], ["Si", 0.1762, 0.8403, 0.5902], ["Si", 0.998, 0.0056, 0.5869], ["Si", 0.1684, 0.3383, 0.5861], ["Si", 0.3237, 0.6609, 0.5875], ["Si", 0.3249, 0.1646, 0.5875], ["Si", 0.495, 0.5011, 0.5863], ["Si", 0.6636, 0.8367, 0.5889], ["Si", 0.4989, 0.0038, 0.5886], ["Si", 0.6672, 0.3324, 0.5872], ["Si", 0.819, 0.6583, 0.5899], ["Si", 0.8335, 0.1748, 0.5891], ["C", 0.1644, 0.6713, 0.5742], ["C", 0.3337, 0.0037, 0.574], ["C", 0.1645, 0.1697, 0.5729], ["C", 0.3322, 0.5023, 0.5725], ["C", 0.4945, 0.8326, 0.576], ["C", 0.4973, 0.332, 0.5755], ["C", 0.6634, 0.67, 0.5743], ["C", 0.83, 0.0042, 0.5753], ["C", 0.6655, 0.166, 0.5741], ["C", 0.8293, 0.5017, 0.5734], ["C", 0.9976, 0.8316, 0.5783], ["C", 0.9998, 0.3367, 0.5738], ["Si", 0.1664, 0.6681, 0.5337], ["Si", 0.3334, 0.0005, 0.5338], ["Si", 0.1665, 0.1673, 0.5331], ["Si", 0.3333, 0.5007, 0.5329], ["Si", 0.499, 0.833, 0.5344], ["Si", 0.4994, 0.3325, 0.534], ["Si", 0.6665, 0.6677, 0.5338], ["Si", 0.8325, 0.0011, 0.5342], ["Si", 0.6665, 0.1662, 0.5338], ["Si", 0.8325, 0.5007, 0.5334], ["Si", 0.9996, 0.8321, 0.5351], ["Si", 0.9996, 0.3333, 0.5335], ["C", 0.1667, 0.5, 0.5203], ["C", 0.3333, 0.8333, 0.5203], ["C", 0.1667, 1.0, 0.5203], ["C", 0.3333, 0.3333, 0.5203], ["C", 0.5, 0.6667, 0.5203], ["C", 0.5, 0.1667, 0.5203], ["C", 0.6667, 0.5, 0.5203], ["C", 0.8333, 0.8333, 0.5203], ["C", 0.6667, 1.0, 0.5203], ["C", 0.8333, 0.3333, 0.5203], ["C", 0.0, 0.6667, 0.5203], ["C", 0.0, 0.1667, 0.5203], ["Si", 0.1667, 0.5, 0.4797], ["Si", 0.3333, 0.8333, 0.4797], ["Si", 0.1667, 1.0, 0.4797], ["Si", 0.3333, 0.3333, 0.4797], ["Si", 0.5, 0.6667, 0.4797], ["Si", 0.5, 0.1667, 0.4797], ["Si", 0.6667, 0.5, 0.4797], ["Si", 0.8333, 0.8333, 0.4797], ["Si", 0.6667, 1.0, 0.4797], ["Si", 0.8333, 0.3333, 0.4797], ["Si", 0.0, 0.6667, 0.4797], ["Si", 0.0, 0.1667, 0.4797], ["C", 0.1667, 0.6667, 0.4662], ["C", 0.3333, 0.0, 0.4662], ["C", 0.1667, 0.1667, 0.4662], ["C", 0.3333, 0.5, 0.4662], ["C", 0.5, 0.8333, 0.4662], ["C", 0.5, 0.3333, 0.4662], ["C", 0.6667, 0.6667, 0.4662], ["C", 0.8333, 0.0, 0.4662], ["C", 0.6667, 0.1667, 0.4662], ["C", 0.8333, 0.5, 0.4662], ["C", 0.0, 0.8333, 0.4662], ["C", 0.0, 0.3333, 0.4662], ["Si", 0.1667, 0.6667, 0.4257], ["Si", 0.3333, 0.0, 0.4257], ["Si", 0.1667, 0.1667, 0.4257], ["Si", 0.3333, 0.5, 0.4257], ["Si", 0.5, 0.8333, 0.4257], ["Si", 0.5, 0.3333, 0.4257], ["Si", 0.6667, 0.6667, 0.4257], ["Si", 0.8333, 0.0, 0.4257], ["Si", 0.6667, 0.1667, 0.4257], ["Si", 0.8333, 0.5, 0.4257], ["Si", 0.0, 0.8333, 0.4257], ["Si", 0.0, 0.3333, 0.4257], ["C", 1.0, 0.5, 0.4123], ["C", 0.1667, 0.8333, 0.4123], ["C", 0.0, 0.0, 0.4123], ["C", 0.1667, 0.3333, 0.4123], ["C", 0.3333, 0.6667, 0.4123], ["C", 0.3333, 0.1667, 0.4123], ["C", 0.5, 0.5, 0.4123], ["C", 0.6667, 0.8333, 0.4123], ["C", 0.5, 1.0, 0.4123], ["C", 0.6667, 0.3333, 0.4123], ["C", 0.8333, 0.6667, 0.4123], ["C", 0.8333, 0.1667, 0.4123], ["Si", 1.0, 0.5, 0.3717], ["Si", 0.1667, 0.8333, 0.3717], ["Si", 0.0, 0.0, 0.3717], ["Si", 0.1667, 0.3333, 0.3717], ["Si", 0.3333, 0.6667, 0.3717], ["Si", 0.3333, 0.1667, 0.3717], ["Si", 0.5, 0.5, 0.3717], ["Si", 0.6667, 0.8333, 0.3717], ["Si", 0.5, 1.0, 0.3717], ["Si", 0.6667, 0.3333, 0.3717], ["Si", 0.8333, 0.6667, 0.3717], ["Si", 0.8333, 0.1667, 0.3717], ["C", 0.1667, 0.6667, 0.3582], ["C", 0.3333, 0.0, 0.3582], ["C", 0.1667, 0.1667, 0.3582], ["C", 0.3333, 0.5, 0.3582], ["C", 0.5, 0.8333, 0.3582], ["C", 0.5, 0.3333, 0.3582], ["C", 0.6667, 0.6667, 0.3582], ["C", 0.8333, 0.0, 0.3582], ["C", 0.6667, 0.1667, 0.3582], ["C", 0.8333, 0.5, 0.3582], ["C", 0.0, 0.8333, 0.3582], ["C", 0.0, 0.3333, 0.3582], ["H", 0.1667, 0.6667, 0.3352], ["H", 0.3333, 0.0, 0.3352], ["H", 0.1667, 0.1667, 0.3352], ["H", 0.3333, 0.5, 0.3352], ["H", 0.5, 0.8333, 0.3352], ["H", 0.5, 0.3333, 0.3352], ["H", 0.6667, 0.6667, 0.3352], ["H", 0.8333, 0.0, 0.3352], ["H", 0.6667, 0.1667, 0.3352], ["H", 0.8333, 0.5, 0.3352], ["H", 0.0, 0.8333, 0.3352], ["H", 0.0, 0.3333, 0.3352], ["Si", 0.0085, 0.5001, 0.9991], ["Si", 0.1683, 0.833, 0.0014], ["Si", 0.0021, 0.0031, 0.0061], ["Si", 0.1704, 0.339, 0.0009], ["Si", 0.3349, 0.6668, 0.9998], ["Si", 0.3385, 0.1631, 0.9993], ["Si", 0.5101, 0.5084, 0.9986], ["Si", 0.6685, 0.8409, 0.9991], ["Si", 0.4987, 0.0037, 0.0008], ["Si", 0.6704, 0.3333, 0.0063], ["Si", 0.8365, 0.6752, 0.0005], ["Si", 0.8383, 0.1758, 0.9977], ["C", 0.1689, 0.6675, 0.014], ["C", 0.3324, 0.9995, 0.0148], ["C", 0.1725, 0.1698, 0.0119], ["C", 0.341, 0.5031, 0.0135], ["C", 0.5005, 0.8364, 0.0127], ["C", 0.5025, 0.3356, 0.0124], ["C", 0.671, 0.6739, 0.0134], ["C", 0.8363, 0.0052, 0.013], ["C", 0.6676, 0.1667, 0.0144], ["C", 0.8384, 0.5039, 0.0113], ["C", 0.0032, 0.8367, 0.0148], ["C", 0.0038, 0.3362, 0.0145], ["Si", 0.1676, 0.6664, 0.0541], ["Si", 0.3331, 0.9995, 0.0546], ["Si", 0.1679, 0.1674, 0.0543], ["Si", 0.335, 0.5013, 0.0539], ["Si", 0.4994, 0.8332, 0.0536], ["Si", 0.4999, 0.3336, 0.0542], ["Si", 0.6668, 0.6683, 0.0539], ["Si", 0.8336, 0.0009, 0.0542], ["Si", 0.6669, 0.1665, 0.0548], ["Si", 0.8348, 0.5007, 0.0541], ["Si", 0.0003, 0.834, 0.0552], ["Si", 0.0007, 0.3342, 0.0541], ["C", 0.1667, 0.5, 0.0674], ["C", 0.3333, 0.8333, 0.0674], ["C", 0.1667, 1.0, 0.0674], ["C", 0.3333, 0.3333, 0.0674], ["C", 0.5, 0.6667, 0.0674], ["C", 0.5, 0.1667, 0.0674], ["C", 0.6667, 0.5, 0.0674], ["C", 0.8333, 0.8333, 0.0674], ["C", 0.6667, 1.0, 0.0674], ["C", 0.8333, 0.3333, 0.0674], ["C", 0.0, 0.6667, 0.0674], ["C", 0.0, 0.1667, 0.0674], ["Si", 0.1667, 0.5, 0.108], ["Si", 0.3333, 0.8333, 0.108], ["Si", 0.1667, 1.0, 0.108], ["Si", 0.3333, 0.3333, 0.108], ["Si", 0.5, 0.6667, 0.108], ["Si", 0.5, 0.1667, 0.108], ["Si", 0.6667, 0.5, 0.108], ["Si", 0.8333, 0.8333, 0.108], ["Si", 0.6667, 1.0, 0.108], ["Si", 0.8333, 0.3333, 0.108], ["Si", 0.0, 0.6667, 0.108], ["Si", 0.0, 0.1667, 0.108], ["C", 0.1667, 0.6667, 0.1215], ["C", 0.3333, 0.0, 0.1215], ["C", 0.1667, 0.1667, 0.1215], ["C", 0.3333, 0.5, 0.1215], ["C", 0.5, 0.8333, 0.1215], ["C", 0.5, 0.3333, 0.1215], ["C", 0.6667, 0.6667, 0.1215], ["C", 0.8333, 0.0, 0.1215], ["C", 0.6667, 0.1667, 0.1215], ["C", 0.8333, 0.5, 0.1215], ["C", 0.0, 0.8333, 0.1215], ["C", 0.0, 0.3333, 0.1215], ["Si", 0.1667, 0.6667, 0.162], ["Si", 0.3333, 0.0, 0.162], ["Si", 0.1667, 0.1667, 0.162], ["Si", 0.3333, 0.5, 0.162], ["Si", 0.5, 0.8333, 0.162], ["Si", 0.5, 0.3333, 0.162], ["Si", 0.6667, 0.6667, 0.162], ["Si", 0.8333, 0.0, 0.162], ["Si", 0.6667, 0.1667, 0.162], ["Si", 0.8333, 0.5, 0.162], ["Si", 0.0, 0.8333, 0.162], ["Si", 0.0, 0.3333, 0.162], ["C", 1.0, 0.5, 0.1754], ["C", 0.1667, 0.8333, 0.1754], ["C", 0.0, 0.0, 0.1754], ["C", 0.1667, 0.3333, 0.1754], ["C", 0.3333, 0.6667, 0.1754], ["C", 0.3333, 0.1667, 0.1754], ["C", 0.5, 0.5, 0.1754], ["C", 0.6667, 0.8333, 0.1754], ["C", 0.5, 1.0, 0.1754], ["C", 0.6667, 0.3333, 0.1754], ["C", 0.8333, 0.6667, 0.1754], ["C", 0.8333, 0.1667, 0.1754], ["Si", 1.0, 0.5, 0.216], ["Si", 0.1667, 0.8333, 0.216], ["Si", 0.0, 0.0, 0.216], ["Si", 0.1667, 0.3333, 0.216], ["Si", 0.3333, 0.6667, 0.216], ["Si", 0.3333, 0.1667, 0.216], ["Si", 0.5, 0.5, 0.216], ["Si", 0.6667, 0.8333, 0.216], ["Si", 0.5, 1.0, 0.216], ["Si", 0.6667, 0.3333, 0.216], ["Si", 0.8333, 0.6667, 0.216], ["Si", 0.8333, 0.1667, 0.216], ["C", 0.1667, 0.6667, 0.2295], ["C", 0.3333, 0.0, 0.2295], ["C", 0.1667, 0.1667, 0.2295], ["C", 0.3333, 0.5, 0.2295], ["C", 0.5, 0.8333, 0.2295], ["C", 0.5, 0.3333, 0.2295], ["C", 0.6667, 0.6667, 0.2295], ["C", 0.8333, 0.0, 0.2295], ["C", 0.6667, 0.1667, 0.2295], ["C", 0.8333, 0.5, 0.2295], ["C", 0.0, 0.8333, 0.2295], ["C", 0.0, 0.3333, 0.2295], ["H", 0.1667, 0.6667, 0.2525], ["H", 0.3333, 0.0, 0.2525], ["H", 0.1667, 0.1667, 0.2525], ["H", 0.3333, 0.5, 0.2525], ["H", 0.5, 0.8333, 0.2525], ["H", 0.5, 0.3333, 0.2525], ["H", 0.6667, 0.6667, 0.2525], ["H", 0.8333, 0.0, 0.2525], ["H", 0.6667, 0.1667, 0.2525], ["H", 0.8333, 0.5, 0.2525], ["H", 0.0, 0.8333, 0.2525], ["H", 0.0, 0.3333, 0.2525], ["Si", 0.6157, 0.5401, 0.6442], ["O", 0.8855, 0.7431, 0.7423], ["Si", 0.01, 0.801, 0.9475], ["O", 0.894, 0.1647, 0.6852], ["O", 0.0983, 0.6333, 0.6784], ["O", 0.6941, 0.4973, 0.749], ["O", 0.9622, 0.9113, 0.8353], ["O", 0.0033, 0.9524, 0.8891], ["O", 0.6123, 0.7142, 0.9204], ["O", 0.4073, 0.4246, 0.9199], ["O", 0.3937, 0.0482, 0.9226], ["O", 0.0096, 0.0341, 0.6212], ["B", 0.7251, 0.3763, 0.8199], ["O", 0.1902, 0.475, 0.9177], ["O", 0.4049, 0.1026, 0.6675], ["Si", 0.0022, 0.042, 0.916], ["Si", 0.0774, 0.1694, 0.7702], ["B", 0.9637, 0.4337, 0.8036], ["O", 0.1339, 0.3121, 0.7029], ["Si", 0.6715, 0.8813, 0.9302], ["O", 0.0986, 0.9297, 0.6622], ["O", 0.8914, 0.5466, 0.7191], ["O", 0.7248, 0.3279, 0.8468], ["O", 0.6484, 0.0119, 0.7826], ["O", 0.4773, 0.9111, 0.7415], ["B", 0.4091, 0.0721, 0.9508], ["O", 0.8379, 0.2081, 0.6241], ["Si", 0.8895, 0.895, 0.7469], ["O", 0.0762, 0.5012, 0.7849], ["O", 0.829, 0.189, 0.965], ["O", 0.0953, 0.8738, 0.8006], ["O", 0.6142, 0.2093, 0.7606], ["Si", 0.9952, 0.846, 0.8638], ["Si", 0.7698, 0.0284, 0.7027], ["O", 0.1497, 0.8255, 0.9667], ["O", 0.0508, 0.0448, 0.7463], ["Si", 0.2234, 0.4885, 0.7848], ["O", 0.8957, 0.6969, 0.676], ["O", 0.9851, 0.7031, 0.9201], ["O", 0.244, 0.8169, 0.7677], ["Si", 0.3358, 0.7599, 0.7501], ["O", 0.1629, 0.1964, 0.6646], ["O", 0.2314, 0.6594, 0.8704], ["O", 0.2901, 0.1411, 0.6223], ["Si", 0.254, 0.3491, 0.8388], ["O", 0.3448, 0.2835, 0.8233], ["O", 0.805, 0.9197, 0.7208], ["Si", 0.6119, 0.0617, 0.7523], ["O", 0.8691, 0.2162, 0.8724], ["O", 0.3032, 0.8296, 0.8227], ["O", 0.5644, 0.3977, 0.6636], ["Si", 0.7739, 0.2952, 0.8772], ["O", 0.0363, 0.505, 0.9644], ["B", 0.0472, 0.9598, 0.8114], ["O", 0.6683, 0.8607, 0.9653], ["O", 0.8629, 0.6825, 0.8717], ["Si", 0.9352, 0.2043, 0.8419], ["O", 0.9848, 0.4963, 0.6208], ["Si", 0.504, 0.024, 0.9012], ["Si", 0.5756, 0.3245, 0.746], ["Si", 0.4319, 0.2482, 0.799], ["O", 0.8643, 0.4482, 0.894], ["O", 0.9243, 0.1684, 0.7739], ["O", 0.547, 0.5247, 0.9648], ["O", 0.5634, 0.9312, 0.9181], ["Si", 0.9313, 0.5713, 0.6854], ["O", 0.1964, 0.3393, 0.7683], ["Si", 0.1435, 0.0748, 0.6425], ["O", 0.6949, 0.5265, 0.9174], ["O", 0.7683, 0.6199, 0.6243], ["O", 0.694, 0.3372, 0.6217], ["O", 0.2685, 0.4758, 0.8174], ["Si", 0.3664, 0.9583, 0.647], ["O", 0.4359, 0.2992, 0.7654], ["Si", 0.5656, 0.55, 0.9294], ["O", 0.3592, 0.844, 0.6705], ["Si", 0.8451, 0.3581, 0.6368], ["O", 0.353, 0.1498, 0.9648], ["O", 0.6345, 0.1874, 0.8959], ["O", 0.8346, 0.4173, 0.6685], ["O", 0.8353, 0.9992, 0.9211], ["O", 0.3703, 0.075, 0.7982], ["O", 0.174, 0.356, 0.9666], ["B", 0.2169, 0.2634, 0.6904], ["O", 0.188, 0.3564, 0.6209], ["B", 0.0249, 0.2833, 0.6829], ["O", 0.2231, 0.863, 0.6246], ["O", 0.2749, 0.685, 0.7195], ["B", 0.8228, 0.5964, 0.7369], ["O", 0.4843, 0.021, 0.9668], ["O", 0.3454, 0.6358, 0.7691], ["O", 0.8477, 0.4551, 0.8034], ["Si", 0.4682, 0.2589, 0.6841], ["O", 0.4988, 0.0124, 0.6238], ["O", 0.3025, 0.5679, 0.6712], ["Si", 0.2655, 0.6869, 0.6853], ["O", 0.615, 0.6607, 0.6652], ["O", 0.091, 0.2199, 0.8468], ["B", 0.9533, 0.8363, 0.6673], ["Si", 0.2577, 0.9009, 0.7973], ["O", 0.6529, 0.9248, 0.6785], ["O", 0.6662, 0.8467, 0.6238], ["Si", 0.6951, 0.831, 0.6574], ["Si", 0.1753, 0.4961, 0.9509], ["O", 0.0482, 0.3764, 0.6603], ["O", 0.8207, 0.0565, 0.8253], ["O", 0.5602, 0.2744, 0.7126], ["O", 0.2846, 0.6277, 0.6216], ["O", 0.3424, 0.2804, 0.7], ["Si", 0.254, 0.3751, 0.9039], ["O", 0.0904, 0.0938, 0.7997], ["O", 0.1295, 0.2088, 0.9126], ["O", 0.1494, 0.857, 0.8625], ["O", 0.7203, 0.1073, 0.7254], ["O", 0.4214, 0.9474, 0.8724], ["Si", 0.8001, 0.0273, 0.7912], ["Si", 0.2048, 0.484, 0.6428], ["O", 0.8148, 0.8915, 0.7782], ["O", 0.0343, 0.9646, 0.9447], ["O", 0.3162, 0.6425, 0.965], ["O", 0.3072, 0.4086, 0.871], ["O", 0.8613, 0.7049, 0.9665], ["Si", 0.848, 0.5876, 0.9001], ["Si", 0.2745, 0.8113, 0.8576], ["O", 0.8653, 0.8934, 0.664], ["O", 0.5978, 0.3478, 0.8087], ["O", 0.9675, 0.3437, 0.8235], ["O", 0.4869, 0.4992, 0.6211]]}, "structure_after_r2scan": {"lattice_angstrom": [[9.228, 5.328, 0.0], [-9.228, 5.328, 0.0], [0.0, 0.0, 46.629]], "sites_fractional": [["Si", 0.9962, 0.5004, 0.5855], ["Si", 0.1751, 0.8366, 0.5899], ["Si", 0.9972, 0.0024, 0.587], ["Si", 0.1675, 0.3345, 0.5858], ["Si", 0.3219, 0.6569, 0.5876], ["Si", 0.324, 0.1609, 0.5871], ["Si", 0.4943, 0.4973, 0.5861], ["Si", 0.662, 0.8323, 0.5888], ["Si", 0.4974, 0.9998, 0.5883], ["Si", 0.6654, 0.3291, 0.5866], ["Si", 0.818, 0.6547, 0.5897], ["Si", 0.832, 0.1711, 0.5885], ["C", 0.1631, 0.6679, 0.574], ["C", 0.3329, 0.0005, 0.5737], ["C", 0.1634, 0.1664, 0.5727], ["C", 0.3318, 0.4993, 0.5725], ["C", 0.4934, 0.8292, 0.576], ["C", 0.4961, 0.3289, 0.5751], ["C", 0.6625, 0.6668, 0.5742], ["C", 0.8288, 0.0005, 0.5754], ["C", 0.6637, 0.1627, 0.5738], ["C", 0.8285, 0.4987, 0.5732], ["C", 0.9965, 0.8287, 0.5783], ["C", 0.9992, 0.3335, 0.5736], ["Si", 0.1661, 0.6675, 0.5337], ["Si", 0.3333, 1.0, 0.5337], ["Si", 0.1663, 0.1669, 0.5331], ["Si", 0.3333, 0.5003, 0.533], ["Si", 0.4986, 0.8322, 0.5345], ["Si", 0.4991, 0.3318, 0.534], ["Si", 0.6663, 0.6671, 0.5339], ["Si", 0.8323, 0.0005, 0.5343], ["Si", 0.666, 0.1655, 0.5337], ["Si", 0.8324, 0.5003, 0.5334], ["Si", 0.9993, 0.8314, 0.5352], ["Si", 0.9996, 0.3327, 0.5335], ["C", 0.1667, 0.5, 0.5203], ["C", 0.3333, 0.8333, 0.5203], ["C", 0.1667, 1.0, 0.5203], ["C", 0.3333, 0.3333, 0.5203], ["C", 0.5, 0.6667, 0.5203], ["C", 0.5, 0.1667, 0.5203], ["C", 0.6667, 0.5, 0.5203], ["C", 0.8333, 0.8333, 0.5203], ["C", 0.6667, 1.0, 0.5203], ["C", 0.8333, 0.3333, 0.5203], ["C", 0.0, 0.6667, 0.5203], ["C", 0.0, 0.1667, 0.5203], ["Si", 0.1667, 0.5, 0.4797], ["Si", 0.3333, 0.8333, 0.4797], ["Si", 0.1667, 1.0, 0.4797], ["Si", 0.3333, 0.3333, 0.4797], ["Si", 0.5, 0.6667, 0.4797], ["Si", 0.5, 0.1667, 0.4797], ["Si", 0.6667, 0.5, 0.4797], ["Si", 0.8333, 0.8333, 0.4797], ["Si", 0.6667, 1.0, 0.4797], ["Si", 0.8333, 0.3333, 0.4797], ["Si", 0.0, 0.6667, 0.4797], ["Si", 0.0, 0.1667, 0.4797], ["C", 0.1667, 0.6667, 0.4662], ["C", 0.3333, 0.0, 0.4662], ["C", 0.1667, 0.1667, 0.4662], ["C", 0.3333, 0.5, 0.4662], ["C", 0.5, 0.8333, 0.4662], ["C", 0.5, 0.3333, 0.4662], ["C", 0.6667, 0.6667, 0.4662], ["C", 0.8333, 0.0, 0.4662], ["C", 0.6667, 0.1667, 0.4662], ["C", 0.8333, 0.5, 0.4662], ["C", 0.0, 0.8333, 0.4662], ["C", 0.0, 0.3333, 0.4662], ["Si", 0.1667, 0.6667, 0.4257], ["Si", 0.3333, 0.0, 0.4257], ["Si", 0.1667, 0.1667, 0.4257], ["Si", 0.3333, 0.5, 0.4257], ["Si", 0.5, 0.8333, 0.4257], ["Si", 0.5, 0.3333, 0.4257], ["Si", 0.6667, 0.6667, 0.4257], ["Si", 0.8333, 0.0, 0.4257], ["Si", 0.6667, 0.1667, 0.4257], ["Si", 0.8333, 0.5, 0.4257], ["Si", 0.0, 0.8333, 0.4257], ["Si", 0.0, 0.3333, 0.4257], ["C", 1.0, 0.5, 0.4123], ["C", 0.1667, 0.8333, 0.4123], ["C", 0.0, 0.0, 0.4123], ["C", 0.1667, 0.3333, 0.4123], ["C", 0.3333, 0.6667, 0.4123], ["C", 0.3333, 0.1667, 0.4123], ["C", 0.5, 0.5, 0.4123], ["C", 0.6667, 0.8333, 0.4123], ["C", 0.5, 1.0, 0.4123], ["C", 0.6667, 0.3333, 0.4123], ["C", 0.8333, 0.6667, 0.4123], ["C", 0.8333, 0.1667, 0.4123], ["Si", 1.0, 0.5, 0.3717], ["Si", 0.1667, 0.8333, 0.3717], ["Si", 0.0, 0.0, 0.3717], ["Si", 0.1667, 0.3333, 0.3717], ["Si", 0.3333, 0.6667, 0.3717], ["Si", 0.3333, 0.1667, 0.3717], ["Si", 0.5, 0.5, 0.3717], ["Si", 0.6667, 0.8333, 0.3717], ["Si", 0.5, 1.0, 0.3717], ["Si", 0.6667, 0.3333, 0.3717], ["Si", 0.8333, 0.6667, 0.3717], ["Si", 0.8333, 0.1667, 0.3717], ["C", 0.1667, 0.6667, 0.3582], ["C", 0.3333, 0.0, 0.3582], ["C", 0.1667, 0.1667, 0.3582], ["C", 0.3333, 0.5, 0.3582], ["C", 0.5, 0.8333, 0.3582], ["C", 0.5, 0.3333, 0.3582], ["C", 0.6667, 0.6667, 0.3582], ["C", 0.8333, 0.0, 0.3582], ["C", 0.6667, 0.1667, 0.3582], ["C", 0.8333, 0.5, 0.3582], ["C", 0.0, 0.8333, 0.3582], ["C", 0.0, 0.3333, 0.3582], ["H", 0.1667, 0.6667, 0.3352], ["H", 0.3333, 0.0, 0.3352], ["H", 0.1667, 0.1667, 0.3352], ["H", 0.3333, 0.5, 0.3352], ["H", 0.5, 0.8333, 0.3352], ["H", 0.5, 0.3333, 0.3352], ["H", 0.6667, 0.6667, 0.3352], ["H", 0.8333, 0.0, 0.3352], ["H", 0.6667, 0.1667, 0.3352], ["H", 0.8333, 0.5, 0.3352], ["H", 0.0, 0.8333, 0.3352], ["H", 0.0, 0.3333, 0.3352], ["Si", 0.0073, 0.4978, 0.9987], ["Si", 0.1677, 0.8307, 0.0011], ["Si", 0.0009, 0.0004, 0.0052], ["Si", 0.169, 0.336, 0.0007], ["Si", 0.3337, 0.6639, 0.9992], ["Si", 0.3379, 0.1612, 0.9989], ["Si", 0.5079, 0.5047, 0.9986], ["Si", 0.6683, 0.8374, 0.9987], ["Si", 0.499, 0.0018, 0.0004], ["Si", 0.6694, 0.3315, 0.0052], ["Si", 0.8353, 0.6719, 0.0006], ["Si", 0.8372, 0.1715, 0.9974], ["C", 0.1686, 0.6658, 0.0137], ["C", 0.3321, 0.9974, 0.0145], ["C", 0.1716, 0.1674, 0.0117], ["C", 0.3396, 0.5007, 0.0134], ["C", 0.5002, 0.8339, 0.0122], ["C", 0.5008, 0.3333, 0.0125], ["C", 0.6695, 0.6707, 0.0133], ["C", 0.8351, 0.0018, 0.013], ["C", 0.6679, 0.165, 0.014], ["C", 0.8385, 0.5024, 0.0116], ["C", 0.0027, 0.8348, 0.0147], ["C", 0.0024, 0.3336, 0.0142], ["Si", 0.1675, 0.6661, 0.0538], ["Si", 0.3329, 0.9991, 0.0543], ["Si", 0.1676, 0.1667, 0.054], ["Si", 0.3349, 0.5009, 0.0536], ["Si", 0.4992, 0.8327, 0.0533], ["Si", 0.4999, 0.3329, 0.0539], ["Si", 0.6666, 0.6677, 0.0537], ["Si", 0.8335, 0.0003, 0.0539], ["Si", 0.667, 0.1665, 0.0543], ["Si", 0.8344, 0.4999, 0.0539], ["Si", 0.0002, 0.8337, 0.0549], ["Si", 0.0003, 0.3337, 0.0538], ["C", 0.1667, 0.5, 0.0674], ["C", 0.3333, 0.8333, 0.0674], ["C", 0.1667, 1.0, 0.0674], ["C", 0.3333, 0.3333, 0.0674], ["C", 0.5, 0.6667, 0.0674], ["C", 0.5, 0.1667, 0.0674], ["C", 0.6667, 0.5, 0.0674], ["C", 0.8333, 0.8333, 0.0674], ["C", 0.6667, 1.0, 0.0674], ["C", 0.8333, 0.3333, 0.0674], ["C", 0.0, 0.6667, 0.0674], ["C", 0.0, 0.1667, 0.0674], ["Si", 0.1667, 0.5, 0.108], ["Si", 0.3333, 0.8333, 0.108], ["Si", 0.1667, 1.0, 0.108], ["Si", 0.3333, 0.3333, 0.108], ["Si", 0.5, 0.6667, 0.108], ["Si", 0.5, 0.1667, 0.108], ["Si", 0.6667, 0.5, 0.108], ["Si", 0.8333, 0.8333, 0.108], ["Si", 0.6667, 1.0, 0.108], ["Si", 0.8333, 0.3333, 0.108], ["Si", 0.0, 0.6667, 0.108], ["Si", 0.0, 0.1667, 0.108], ["C", 0.1667, 0.6667, 0.1215], ["C", 0.3333, 0.0, 0.1215], ["C", 0.1667, 0.1667, 0.1215], ["C", 0.3333, 0.5, 0.1215], ["C", 0.5, 0.8333, 0.1215], ["C", 0.5, 0.3333, 0.1215], ["C", 0.6667, 0.6667, 0.1215], ["C", 0.8333, 0.0, 0.1215], ["C", 0.6667, 0.1667, 0.1215], ["C", 0.8333, 0.5, 0.1215], ["C", 0.0, 0.8333, 0.1215], ["C", 0.0, 0.3333, 0.1215], ["Si", 0.1667, 0.6667, 0.162], ["Si", 0.3333, 0.0, 0.162], ["Si", 0.1667, 0.1667, 0.162], ["Si", 0.3333, 0.5, 0.162], ["Si", 0.5, 0.8333, 0.162], ["Si", 0.5, 0.3333, 0.162], ["Si", 0.6667, 0.6667, 0.162], ["Si", 0.8333, 0.0, 0.162], ["Si", 0.6667, 0.1667, 0.162], ["Si", 0.8333, 0.5, 0.162], ["Si", 0.0, 0.8333, 0.162], ["Si", 0.0, 0.3333, 0.162], ["C", 1.0, 0.5, 0.1754], ["C", 0.1667, 0.8333, 0.1754], ["C", 0.0, 0.0, 0.1754], ["C", 0.1667, 0.3333, 0.1754], ["C", 0.3333, 0.6667, 0.1754], ["C", 0.3333, 0.1667, 0.1754], ["C", 0.5, 0.5, 0.1754], ["C", 0.6667, 0.8333, 0.1754], ["C", 0.5, 1.0, 0.1754], ["C", 0.6667, 0.3333, 0.1754], ["C", 0.8333, 0.6667, 0.1754], ["C", 0.8333, 0.1667, 0.1754], ["Si", 1.0, 0.5, 0.216], ["Si", 0.1667, 0.8333, 0.216], ["Si", 0.0, 0.0, 0.216], ["Si", 0.1667, 0.3333, 0.216], ["Si", 0.3333, 0.6667, 0.216], ["Si", 0.3333, 0.1667, 0.216], ["Si", 0.5, 0.5, 0.216], ["Si", 0.6667, 0.8333, 0.216], ["Si", 0.5, 1.0, 0.216], ["Si", 0.6667, 0.3333, 0.216], ["Si", 0.8333, 0.6667, 0.216], ["Si", 0.8333, 0.1667, 0.216], ["C", 0.1667, 0.6667, 0.2295], ["C", 0.3333, 0.0, 0.2295], ["C", 0.1667, 0.1667, 0.2295], ["C", 0.3333, 0.5, 0.2295], ["C", 0.5, 0.8333, 0.2295], ["C", 0.5, 0.3333, 0.2295], ["C", 0.6667, 0.6667, 0.2295], ["C", 0.8333, 0.0, 0.2295], ["C", 0.6667, 0.1667, 0.2295], ["C", 0.8333, 0.5, 0.2295], ["C", 0.0, 0.8333, 0.2295], ["C", 0.0, 0.3333, 0.2295], ["H", 0.1667, 0.6667, 0.2525], ["H", 0.3333, 0.0, 0.2525], ["H", 0.1667, 0.1667, 0.2525], ["H", 0.3333, 0.5, 0.2525], ["H", 0.5, 0.8333, 0.2525], ["H", 0.5, 0.3333, 0.2525], ["H", 0.6667, 0.6667, 0.2525], ["H", 0.8333, 0.0, 0.2525], ["H", 0.6667, 0.1667, 0.2525], ["H", 0.8333, 0.5, 0.2525], ["H", 0.0, 0.8333, 0.2525], ["H", 0.0, 0.3333, 0.2525], ["Si", 0.6143, 0.5298, 0.6441], ["O", 0.8808, 0.7202, 0.7419], ["Si", 0.0063, 0.7921, 0.9475], ["O", 0.8952, 0.1478, 0.6844], ["O", 0.0984, 0.6242, 0.6767], ["O", 0.6958, 0.4721, 0.7493], ["O", 0.9598, 0.8847, 0.8348], ["O", 0.0059, 0.9381, 0.8884], ["O", 0.6034, 0.7003, 0.9197], ["O", 0.401, 0.4119, 0.9196], ["O", 0.393, 0.0425, 0.9222], ["O", 0.0104, 0.0314, 0.6212], ["B", 0.7303, 0.3679, 0.8198], ["O", 0.1855, 0.4642, 0.9174], ["O", 0.4017, 0.0939, 0.6671], ["Si", 0.9975, 0.0279, 0.9146], ["Si", 0.0761, 0.1436, 0.7706], ["B", 0.9613, 0.4147, 0.802], ["O", 0.1319, 0.3011, 0.7029], ["Si", 0.6667, 0.8682, 0.9296], ["O", 0.0977, 0.9229, 0.6618], ["O", 0.8932, 0.5296, 0.7185], ["O", 0.7381, 0.3354, 0.8477], ["O", 0.647, 0.9892, 0.7828], ["O", 0.4873, 0.8837, 0.74], ["B", 0.4077, 0.0671, 0.9505], ["O", 0.8347, 0.203, 0.6234], ["Si", 0.887, 0.8725, 0.7466], ["O", 0.0749, 0.4806, 0.7833], ["O", 0.8294, 0.1758, 0.9644], ["O", 0.097, 0.8493, 0.8002], ["O", 0.6051, 0.1797, 0.7599], ["Si", 0.991, 0.8236, 0.864], ["Si", 0.7738, 0.013, 0.7027], ["O", 0.1477, 0.8206, 0.9663], ["O", 0.0495, 0.0206, 0.7464], ["Si", 0.2205, 0.465, 0.7836], ["O", 0.8972, 0.6873, 0.676], ["O", 0.98, 0.6905, 0.9206], ["O", 0.2593, 0.8074, 0.7679], ["Si", 0.3391, 0.7405, 0.7495], ["O", 0.1708, 0.1932, 0.6644], ["O", 0.2302, 0.6334, 0.8697], ["O", 0.2884, 0.1337, 0.6217], ["Si", 0.2517, 0.3317, 0.8384], ["O", 0.3461, 0.2686, 0.8235], ["O", 0.8077, 0.9001, 0.7198], ["Si", 0.6134, 0.0374, 0.7521], ["O", 0.8697, 0.2065, 0.8713], ["O", 0.3037, 0.8074, 0.8234], ["O", 0.5628, 0.387, 0.6636], ["Si", 0.775, 0.2849, 0.8773], ["O", 0.0336, 0.4993, 0.9639], ["B", 0.0485, 0.9345, 0.8114], ["O", 0.6695, 0.8508, 0.9646], ["O", 0.8554, 0.6627, 0.8725], ["Si", 0.9315, 0.1857, 0.841], ["O", 0.981, 0.4893, 0.6205], ["Si", 0.4984, 0.01, 0.9009], ["Si", 0.5731, 0.3011, 0.7463], ["Si", 0.4323, 0.2291, 0.7998], ["O", 0.8593, 0.4308, 0.8965], ["O", 0.9227, 0.1411, 0.7742], ["O", 0.5405, 0.5163, 0.9647], ["O", 0.5578, 0.9193, 0.9186], ["Si", 0.9324, 0.5611, 0.685], ["O", 0.1933, 0.314, 0.768], ["Si", 0.1439, 0.0692, 0.6424], ["O", 0.6885, 0.5132, 0.9181], ["O", 0.7664, 0.6121, 0.624], ["O", 0.6907, 0.3319, 0.6212], ["O", 0.265, 0.4559, 0.8164], ["Si", 0.365, 0.9503, 0.6467], ["O", 0.4345, 0.2768, 0.7659], ["Si", 0.5585, 0.5376, 0.9295], ["O", 0.3591, 0.8347, 0.6698], ["Si", 0.8402, 0.3511, 0.6361], ["O", 0.3518, 0.1454, 0.9643], ["O", 0.6297, 0.1698, 0.8935], ["O", 0.8337, 0.4077, 0.668], ["O", 0.8285, 0.9813, 0.9185], ["O", 0.3703, 0.0561, 0.7999], ["O", 0.1724, 0.3513, 0.9663], ["B", 0.2183, 0.2562, 0.6907], ["O", 0.1873, 0.3496, 0.6205], ["B", 0.0234, 0.271, 0.6826], ["O", 0.2228, 0.8566, 0.6242], ["O", 0.2674, 0.6731, 0.719], ["B", 0.8224, 0.5742, 0.7371], ["O", 0.4838, 0.0173, 0.9663], ["O", 0.3426, 0.6095, 0.7671], ["O", 0.8497, 0.4429, 0.8023], ["Si", 0.4664, 0.2487, 0.6844], ["O", 0.4972, 0.0067, 0.6235], ["O", 0.3021, 0.5592, 0.6708], ["Si", 0.2646, 0.6777, 0.6848], ["O", 0.6125, 0.6495, 0.665], ["O", 0.088, 0.2018, 0.8453], ["B", 0.953, 0.8262, 0.667], ["Si", 0.2619, 0.8819, 0.7982], ["O", 0.6525, 0.9127, 0.6788], ["O", 0.6626, 0.837, 0.6238], ["Si", 0.6927, 0.8195, 0.6572], ["Si", 0.1724, 0.4898, 0.9505], ["O", 0.0472, 0.3647, 0.6602], ["O", 0.8185, 0.0325, 0.8258], ["O", 0.5578, 0.2571, 0.7124], ["O", 0.2782, 0.6181, 0.6214], ["O", 0.3436, 0.2735, 0.7006], ["Si", 0.2478, 0.3632, 0.9035], ["O", 0.0929, 0.0687, 0.7996], ["O", 0.1215, 0.1962, 0.9114], ["O", 0.141, 0.8266, 0.8624], ["O", 0.7284, 0.092, 0.7262], ["O", 0.4113, 0.9255, 0.8731], ["Si", 0.7975, 0.0019, 0.7916], ["Si", 0.2019, 0.4748, 0.6428], ["O", 0.8105, 0.8668, 0.7778], ["O", 0.0288, 0.9547, 0.9439], ["O", 0.3132, 0.6369, 0.9644], ["O", 0.3011, 0.3926, 0.8706], ["O", 0.8581, 0.6985, 0.9665], ["Si", 0.8422, 0.5711, 0.9012], ["Si", 0.2695, 0.7855, 0.858], ["O", 0.863, 0.8798, 0.6626], ["O", 0.5991, 0.3265, 0.8088], ["O", 0.9568, 0.3154, 0.8204], ["O", 0.4864, 0.4911, 0.6209]]}, "definitions": "The barrier for holes is the channel's valence edge less the insulator's, and that for electrons is the insulator's conduction edge less the channel's. By our own rule, the glass's valence edge passes over one filled level for every 20 anions, which in oxides usually puts it 0.2 to 0.7 eV under the highest, and with nitrogen can put it further. Its conduction edge passes over up to as many empty levels that are spread over fewer than ten atoms.", "run_times": ["r²SCAN and HSE06 on the channel's crystal (8 atoms): 8 s on 16 vCPUs (Intel Xeon).", "melt, quench and vibrations of the glass with PET-MAD, 6 runs (116 atoms): 1,017 to 2,958 s each on 4 vCPUs (AMD EPYC, Intel Xeon).", "r²SCAN relaxation of the glass in the DFT code, 6 runs (116 atoms): 87 to 425 s each on 16 vCPUs (AMD EPYC, Intel Xeon).", "levels of the glass in the DFT code, once with HSE06 and twice with dielectric-dependent PBE0, 6 runs (116 atoms): 215 to 599 s each on 16 vCPUs (AMD EPYC, Intel Xeon).", "melt and quench of the insulator on the channel with PET-MAD, 10 runs (296 atoms): 900 to 2,930 s each on 16 vCPUs (AMD EPYC, Intel Xeon).", "r²SCAN relaxation of the stack in the DFT code, 10 runs (392 atoms): 201 to 431 s each on 16 vCPUs (Intel Xeon)."]}